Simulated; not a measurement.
{"material": "amorphous Nb₃₅Ti₃₅Ta₃₀ oxide", "nominal_atomic_percent": {"Nb": 10.53, "O": 69.92, "Ta": 9.02, "Ti": 10.53}, "how_its_cells_were_made": "The learned potential PET-MAD-S 1.6 cooled 6 melts of about 102 atoms (starting temperature 4100 to 4500 K) at 90 to 99 K/ps, with its pressure corrected to DFT's, to 45% of their starting temperature, and then to 300 K in a few ps. VASP, in r²SCAN+rVV10 without spin, then relaxed each glass's atoms and volume at 0 K. Springs kept the hot anions from pairing. So fast a quench leaves more disorder than a real glass has, and the composition may really crystallise or unmix.", "cell": "Number 2 of 6. One cell's values scatter about the glass's.", "atoms_in_the_cell": {"Nb": 11, "O": 70, "Ta": 9, "Ti": 10}, "structure": {"method": "A learned potential's quench, last relaxed in r²SCAN+rVV10 by our DFT code.", "cubic_cell_side_angstrom": 10.93, "positions_angstrom": {"Nb": [[3.32, 4.26, 10.9], [3.64, 10.11, 6.48], [1.56, 4.57, 8.34], [6.61, 9.54, 9.26], [10.24, 3.87, 0.05], [0.82, 2.61, 3.15], [2.66, 5.64, 3.4], [7.89, 5.68, 2.3], [10.37, 10.46, 3.39], [7.94, 8.74, 1.51], [8.57, 9.83, 6.35]], "O": [[7.22, 0.38, 6.36], [0.36, 8.06, 9.09], [2.91, 8.78, 9.57], [8.91, 4.33, 1.29], [3.48, 8.48, 1.4], [10.73, 2.01, 10.31], [1.24, 2.53, 7.71], [0.74, 9.45, 4.15], [4.98, 0.01, 4.99], [10.55, 4.47, 8.84], [5.92, 5.96, 5.05], [5.37, 2.11, 3.83], [4.01, 3.12, 1.23], [4.34, 4.7, 3.28], [2.21, 8.91, 6.76], [3.23, 4.03, 7.51], [10.83, 0.05, 9.03], [7.55, 5.93, 6.84], [5.21, 10.38, 10.43], [4.89, 10.03, 8.02], [8.96, 9.29, 3.13], [2.34, 1.64, 3.06], [1.74, 7.26, 3.25], [6.36, 4.81, 1.16], [2.95, 5.7, 1.27], [2.69, 0.38, 8.07], [0.55, 3.28, 1.41], [6.8, 2.34, 1.38], [1.43, 6.07, 7.25], [10.3, 1.41, 2.91], [0.03, 5.58, 0.16], [4.9, 5.95, 7.4], [4.64, 8.51, 5.86], [6.97, 4.22, 3.46], [2.38, 5.77, 9.69], [1.17, 7.88, 0.69], [4.68, 1.61, 7.01], [4.71, 0.62, 1.83], [7.12, 10.4, 1.6], [3.17, 9.92, 3.41], [8.63, 5.73, 4.08], [10.33, 9.13, 6.51], [0.54, 10.21, 1.82], [2.41, 0.53, 10.54], [7.21, 4.97, 9.28], [2.01, 3.28, 9.98], [5.89, 2.05, 10.08], [9.1, 4.07, 6.5], [7.48, 8.49, 5.68], [3.31, 3.19, 5.28], [1.28, 4.49, 3.59], [9.13, 6.7, 9.52], [9.16, 6.92, 1.45], [2.64, 0.6, 5.58], [0.18, 2.63, 5.07], [9.56, 0.31, 5.2], [10.01, 6.67, 7.07], [5.94, 3.64, 6.01], [4.84, 4.4, 9.84], [8.55, 2.84, 10.12], [4.79, 6.91, 10.38], [7.89, 2.53, 5.03], [6.88, 7.32, 2.31], [7.68, 0.17, 10.02], [3.17, 5.95, 5.18], [8.24, 9.61, 8.14], [9.24, 1.58, 7.7], [6.33, 7.78, 8.26], [7.0, 8.46, 10.66], [9.46, 9.07, 0.33]], "Ta": [[5.54, 3.47, 2.45], [1.86, 8.97, 2.43], [7.57, 4.66, 5.35], [10.34, 7.44, 10.79], [6.01, 7.35, 6.32], [9.52, 2.2, 5.96], [5.98, 1.6, 5.66], [3.03, 7.41, 10.86], [0.6, 7.88, 7.31]], "Ti": [[9.29, 1.05, 9.46], [6.14, 0.74, 0.65], [5.71, 6.0, 9.07], [1.24, 1.25, 9.3], [2.84, 2.12, 6.68], [3.92, 0.61, 3.44], [6.82, 3.46, 10.55], [3.56, 10.47, 9.55], [4.24, 4.68, 5.97], [9.04, 5.59, 8.06]]}}, "density": {"method": "The volume that VASP's r²SCAN+rVV10 gave after the learned potential's quench.", "known_error": "It was 4% from the measured density (root mean square) in 45 oxide glasses and dense films.", "g_per_cm3": 5.4}, "thermal_conductivity": {"method": "Calculated by the harmonic theory of Allen and Feldman, in r²SCAN+rVV10 without spin, by our plane-wave PAW DFT code. That relaxed the cell's atoms again at its volume, to 0.003 eV/Å, and found its force constants by perturbation theory, at 500 eV and Γ. They were interpolated to 4×4×4 wavevectors, with the long-ranged forces of the Born charges. A mode's diffusivity sums its couplings to the others by the heat flux, and we gave that sum's delta function a Gaussian's standard deviation of 1.2 meV, which is four spacings of the lower half of the modes. The modes have Bose–Einstein statistics, and the structure is frozen at every temperature. Anharmonicity, the long free paths of sound waves, any electrons' heat and a film's interfaces are left out.", "known_error": "It usually reads low, and it failed its check on films. For about 55 bulk oxide glasses at room temperature, it gave a median 0.8 of the measured value, and 0.65 to 1.1 for eight in ten. About a quarter of those were measured as diffusivities, which we multiplied by our own heat capacities. For 19 oxide and nitride films the median was 0.8 too, but that range was 0.5 to 1.6, and it predicted the changes between one laboratory's films no better than assuming none. In–Zn and In–Ga–Zn oxides read 0.45 to 0.75, and no oxide of Hf or Zr could be checked. Other temperatures are nearly unchecked, and the cold values can be much lower still, as Si₃N₄'s was at 100 K.", "at_300_k_w_per_m_k": 0.847, "along_x_y_and_z_at_300_k_w_per_m_k": [0.852, 0.957, 0.733], "by_temperature_w_per_m_k": {"100 K": 0.407, "150 K": 0.572, "200 K": 0.694, "250 K": 0.783, "300 K": 0.847, "400 K": 0.931, "500 K": 0.979, "600 K": 1.01}}, "dielectric_response": {"method": "Perturbation theory in r²SCAN+rVV10 by our DFT code, on a shifted 2×2×2 mesh, with the ions' part from the harmonic modes at Γ. One soft mode can dominate that part in a cell.", "known_error": "These weren't themselves checked against measurements. In 356 oxide cells both constants were a median 2% above those of a method in VASP, whose static constant erred by about 25% against measured oxides. That one was 1.6 to 1.8 times too high for five of nine films with much La or Zr, and only 0.4 to 0.6 of the four highest measured constants, those of Nb₂O₅, SrTa₂O₆, LaLuO₃ and a bismuth borate.", "electronic_dielectric_constant": 4.88, "static_dielectric_constant": 26.3, "mean_born_charges_e": {"Nb": 6.3, "O": -2.56, "Ta": 6.54, "Ti": 5.13}}, "run_times": ["r²SCAN+rVV10 relaxation, perturbation theory with a field and Allen–Feldman sums in our DFT code (100 atoms): 540 s on 16 vCPUs (AMD EPYC)."]}